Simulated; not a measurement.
{"formula": "K2HBr", "space_group": "Pnma", "property": "effective masses", "method": {"name": "r²SCAN+rVV10 without spin–orbit coupling or phonons, as the bare bands' conductivity masses, averaged over each edge's carriers at 300 K", "program": "The DFT code and BoltzTraP2 26.3.1", "known_error": "We have no test on bands as narrow as its holes', whose masses depend strongly on the functional, and whose real carriers often hop as small polarons, while in our tests the electrons' masses of 12 semiconductors were 8% off HSE06's."}, "notes": ["A carrier's mass is the harmonic mean over directions.", "The distance to the next band is the least at one k-point, among the states within 0.1 eV of the edge.", "Coordinates of k are in the reciprocal axes of the conventional cell.", "The remaining notes are on the crystal's structure and ground state.", "The gap in r²SCAN+rVV10 is typically 20 to 30% too narrow, by our tests."], "values": {"electron_mass_mₑ": 0.67, "electron_masses_by_direction_mₑ": {"along a": 0.61, "along b": 0.62, "along c": 0.81}, "electron_density_of_states_mass_mₑ": 1.0, "effective_density_of_conduction_states_at_300_K_per_cm3": 2.6e+19, "conduction_bottom_at": "near k = (0.42, 0, 0)", "distance_to_the_next_conduction_band_eV": 0.0, "hole_mass_mₑ": 3.5, "hole_masses_by_direction_mₑ": {"along b": 3.1, "along a": 3.1, "along c": 4.7}, "hole_density_of_states_mass_mₑ": 4.8, "effective_density_of_valence_states_at_300_K_per_cm3": 2.6e+20, "valence_top_at": "near k = (0, 0.4, 0)", "distance_to_the_next_valence_band_eV": 0.0}, "structure": {"cell": {"a": 7.403, "b": 4.379, "c": 14.198}, "sites": [["K", "4c", 0.1499, 0.25, 0.2473], ["K", "4c", 0.2116, 0.25, 0.5158], ["H", "4c", 0.4119, 0.25, 0.1093], ["Br", "4c", 0.1006, 0.25, 0.8648]], "relaxed_in": "r²SCAN+rVV10", "starting_structure": "a calculated one from the Alexandria database"}, "ground_state": {"method": "r²SCAN+rVV10", "program": "dft", "energy_above_hull_meV_per_atom": 19, "magnetic_order": "none"}, "run_times": {"this_property": ["r²SCAN+rVV10 single point with band energies, 6 runs (16 atoms, 24 k-points): from 7 s (bands at 32 k-points) to 35 s (bands at 320 k-points) on 16 vCPUs (Intel Xeon), summing to 2.0 min.", "r²SCAN+rVV10 single point with band energies (16 atoms, 24 k-points, bands at 1 k-point): 7 s on 4 vCPUs (Intel Xeon).", "BoltzTraP2, band interpolation and Boltzmann transport (16 atoms, 8 bands, 568 irreducible k-points): 10 s on 4 vCPUs (AMD EPYC).", "Together these used 33 vCPU-minutes."]}}